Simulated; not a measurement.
{"series": "A molecule breaks one of a surface atom's bonds (the proton's relay: none; the surface: Si(111), with one H on each top Si atom; the site: 1; the bond: to *Si (a back bond); the atom's end groups: F₃; the atom's bonds to the solid: 1; the added atom: Ge)", "what_changes": "the etchant", "about": "These values are gathered from the members' own records, and the series may have further members that aren't given here. A pair of members is compared in the methods that have both. The methods disagree on it if two put it in opposite orders, each by more than any stated margin, and it's otherwise too close to tell if one is within that margin. Signs are counted likewise. A percentage is null where the mean size is within the margin. Agreement between methods doesn't show that they're right.", "quantities": [{"quantity": "the barrier from the lowest earlier minimum on the surface to the saddle, in eV", "methods_and_checks": ["Plane-wave PAW DFT on slabs in VASP 6.6.1, with no zero-point terms. A learned potential proposed the structures, r²SCAN+rVV10 converged them, and any other method is a single point on those. Where 17 saddles from the same search were set against experiments, mostly for small molecules on silicon and metals, r²SCAN+rVV10's energy from the gas was off by 0.38 eV on average (70% of their mean size), and too low in 16. Against seven measured activation energies of eliminations from silanes, halodisilanes and germanes in the gas, r²SCAN+rVV10 with zero-point terms was off by 0.18 eV on average (8%), and missed our mark on the changes between like reactions (0.28 eV off, or about 100% of their mean size). On those molecules ωB97M-V (7%) and CCSD(T) (5%) met our marks. The highest step of one atom's removal didn't predict the measured activation energies of eight whole etches of Si and SiO₂, and missed our mark. Three of those, all by halogens or their atoms, had a stage for which no path to a stable product was found, and the other five were off by 0.8 eV on average (about 80%). These checks, and any counts of repeated searches, are from calculations in our DFT code, another code. The quickest 26 of 28 steps that were searched afresh in both codes had the same sort of outcome, though in one a search found only a part of the path. Their r²SCAN+rVV10 barriers and other energies differed by a mean 0.018 eV (under 2%), and by at most 0.05 eV but for two reaction energies (0.13 and 0.28 eV), whose searches probably found different products. The other 2 weren't compared. RPBE has no dispersion term, so can put a state that dispersion binds, as it does a large adsorbed molecule, far too high. The methods' agreement is therefore also counted without it. A value “on a cluster” is a hybrid's on the slab, corrected to the named method on a cluster that is cut from it, and so isn't independent of that hybrid's."], "members": [{"member": "HCl", "note": "Its own record lists a doubt.", "r²SCAN+rVV10": 1.92, "CCSD(T) on a cluster": 2.43, "HSE06-D3(BJ)": 2.14, "rev-vdW-DF2": 1.92, "RPBE": 2.24, "ωB97M-V on a cluster": 2.35}, {"member": "HF", "note": "Its own record lists a doubt.", "r²SCAN+rVV10": 1.99, "CCSD(T) on a cluster": 2.46, "HSE06-D3(BJ)": 2.25, "rev-vdW-DF2": 2.01, "RPBE": 2.2, "ωB97M-V on a cluster": 2.34}, {"member": "H₂O", "r²SCAN+rVV10": 2.22, "CCSD(T) on a cluster": 2.56, "HSE06-D3(BJ)": 2.38, "rev-vdW-DF2": 2.18, "RPBE": 2.25, "ωB97M-V on a cluster": 2.56}], "agreement": {"margin": 0.03, "all methods but CCSD(T) on a cluster and RPBE and ωB97M-V on a cluster": {"on_each_member's_sign": {"agree": 3, "disagree": 0}, "on_each_pair's_order": {"agree": 3, "disagree": 0}}, "all methods": {"on_each_member's_sign": {"agree": 3, "disagree": 0}, "on_each_pair's_order": {"agree": 1, "disagree": 1, "too_close_to_tell": 1}}, "HSE06-D3(BJ) against r²SCAN+rVV10": {"on_each_member's_sign": {"agree": 3, "disagree": 0}, "on_each_pair's_order": {"agree": 3, "disagree": 0}, "mean_difference": 0.213, "mean_absolute_difference_as_percent_of_the_mean_size": 10.4, "mean_absolute_difference_in_changes_between_members_as_percent_of_their_mean_size": 33.3}, "rev-vdW-DF2 against r²SCAN+rVV10": {"on_each_member's_sign": {"agree": 3, "disagree": 0}, "on_each_pair's_order": {"agree": 3, "disagree": 0}, "mean_difference": -0.00667, "mean_absolute_difference_as_percent_of_the_mean_size": 1.0, "mean_absolute_difference_in_changes_between_members_as_percent_of_their_mean_size": 20.0}, "CCSD(T) on a cluster against r²SCAN+rVV10": {"on_each_member's_sign": {"agree": 3, "disagree": 0}, "on_each_pair's_order": {"agree": 2, "disagree": 0, "too_close_to_tell": 1}, "mean_difference": 0.44, "mean_absolute_difference_as_percent_of_the_mean_size": 21.5, "mean_absolute_difference_in_changes_between_members_as_percent_of_their_mean_size": 56.7}, "RPBE against r²SCAN+rVV10": {"on_each_member's_sign": {"agree": 3, "disagree": 0}, "on_each_pair's_order": {"agree": 1, "disagree": 1, "too_close_to_tell": 1}, "mean_difference": 0.187, "mean_absolute_difference_as_percent_of_the_mean_size": 9.1, "mean_absolute_difference_in_changes_between_members_as_percent_of_their_mean_size": 96.7}, "ωB97M-V on a cluster against r²SCAN+rVV10": {"on_each_member's_sign": {"agree": 3, "disagree": 0}, "on_each_pair's_order": {"agree": 2, "disagree": 0, "too_close_to_tell": 1}, "mean_difference": 0.373, "mean_absolute_difference_as_percent_of_the_mean_size": 18.3, "mean_absolute_difference_in_changes_between_members_as_percent_of_their_mean_size": 30.0}}}, {"quantity": "the largest rise on the whole way from the reactants to the products, any desorption included, in eV", "methods_and_checks": ["Plane-wave PAW DFT on slabs in VASP 6.6.1, with no zero-point terms. A learned potential proposed the structures, r²SCAN+rVV10 converged them, and any other method is a single point on those. Where 17 saddles from the same search were set against experiments, mostly for small molecules on silicon and metals, r²SCAN+rVV10's energy from the gas was off by 0.38 eV on average (70% of their mean size), and too low in 16. Against seven measured activation energies of eliminations from silanes, halodisilanes and germanes in the gas, r²SCAN+rVV10 with zero-point terms was off by 0.18 eV on average (8%), and missed our mark on the changes between like reactions (0.28 eV off, or about 100% of their mean size). On those molecules ωB97M-V (7%) and CCSD(T) (5%) met our marks. The highest step of one atom's removal didn't predict the measured activation energies of eight whole etches of Si and SiO₂, and missed our mark. Three of those, all by halogens or their atoms, had a stage for which no path to a stable product was found, and the other five were off by 0.8 eV on average (about 80%). These checks, and any counts of repeated searches, are from calculations in our DFT code, another code. The quickest 26 of 28 steps that were searched afresh in both codes had the same sort of outcome, though in one a search found only a part of the path. Their r²SCAN+rVV10 barriers and other energies differed by a mean 0.018 eV (under 2%), and by at most 0.05 eV but for two reaction energies (0.13 and 0.28 eV), whose searches probably found different products. The other 2 weren't compared. RPBE has no dispersion term, so can put a state that dispersion binds, as it does a large adsorbed molecule, far too high. The methods' agreement is therefore also counted without it. A value “on a cluster” is a hybrid's on the slab, corrected to the named method on a cluster that is cut from it, and so isn't independent of that hybrid's."], "members": [{"member": "HCl", "note": "Its own record lists a doubt.", "r²SCAN+rVV10": 1.92, "CCSD(T) on a cluster": 2.43, "HSE06-D3(BJ)": 2.14, "rev-vdW-DF2": 1.92, "RPBE": 2.24, "ωB97M-V on a cluster": 2.35}, {"member": "HF", "note": "Its own record lists a doubt.", "r²SCAN+rVV10": 1.99, "CCSD(T) on a cluster": 2.46, "HSE06-D3(BJ)": 2.25, "rev-vdW-DF2": 2.01, "RPBE": 2.2, "ωB97M-V on a cluster": 2.34}, {"member": "H₂O", "r²SCAN+rVV10": 2.22, "CCSD(T) on a cluster": 2.56, "HSE06-D3(BJ)": 2.38, "rev-vdW-DF2": 2.18, "RPBE": 2.36, "ωB97M-V on a cluster": 2.56}], "agreement": {"margin": 0.03, "all methods but CCSD(T) on a cluster and RPBE and ωB97M-V on a cluster": {"on_each_member's_sign": {"agree": 3, "disagree": 0}, "on_each_pair's_order": {"agree": 3, "disagree": 0}}, "all methods": {"on_each_member's_sign": {"agree": 3, "disagree": 0}, "on_each_pair's_order": {"agree": 2, "disagree": 1}}, "HSE06-D3(BJ) against r²SCAN+rVV10": {"on_each_member's_sign": {"agree": 3, "disagree": 0}, "on_each_pair's_order": {"agree": 3, "disagree": 0}, "mean_difference": 0.213, "mean_absolute_difference_as_percent_of_the_mean_size": 10.4, "mean_absolute_difference_in_changes_between_members_as_percent_of_their_mean_size": 33.3}, "rev-vdW-DF2 against r²SCAN+rVV10": {"on_each_member's_sign": {"agree": 3, "disagree": 0}, "on_each_pair's_order": {"agree": 3, "disagree": 0}, "mean_difference": -0.00667, "mean_absolute_difference_as_percent_of_the_mean_size": 1.0, "mean_absolute_difference_in_changes_between_members_as_percent_of_their_mean_size": 20.0}, "CCSD(T) on a cluster against r²SCAN+rVV10": {"on_each_member's_sign": {"agree": 3, "disagree": 0}, "on_each_pair's_order": {"agree": 2, "disagree": 0, "too_close_to_tell": 1}, "mean_difference": 0.44, "mean_absolute_difference_as_percent_of_the_mean_size": 21.5, "mean_absolute_difference_in_changes_between_members_as_percent_of_their_mean_size": 56.7}, "RPBE against r²SCAN+rVV10": {"on_each_member's_sign": {"agree": 3, "disagree": 0}, "on_each_pair's_order": {"agree": 2, "disagree": 1}, "mean_difference": 0.223, "mean_absolute_difference_as_percent_of_the_mean_size": 10.9, "mean_absolute_difference_in_changes_between_members_as_percent_of_their_mean_size": 60.0}, "ωB97M-V on a cluster against r²SCAN+rVV10": {"on_each_member's_sign": {"agree": 3, "disagree": 0}, "on_each_pair's_order": {"agree": 2, "disagree": 0, "too_close_to_tell": 1}, "mean_difference": 0.373, "mean_absolute_difference_as_percent_of_the_mean_size": 18.3, "mean_absolute_difference_in_changes_between_members_as_percent_of_their_mean_size": 30.0}}}, {"quantity": "the saddle's energy from the gas, in eV", "methods_and_checks": ["Plane-wave PAW DFT on slabs in VASP 6.6.1, with no zero-point terms. A learned potential proposed the structures, r²SCAN+rVV10 converged them, and any other method is a single point on those. Where 17 saddles from the same search were set against experiments, mostly for small molecules on silicon and metals, r²SCAN+rVV10's energy from the gas was off by 0.38 eV on average (70% of their mean size), and too low in 16. Against seven measured activation energies of eliminations from silanes, halodisilanes and germanes in the gas, r²SCAN+rVV10 with zero-point terms was off by 0.18 eV on average (8%), and missed our mark on the changes between like reactions (0.28 eV off, or about 100% of their mean size). On those molecules ωB97M-V (7%) and CCSD(T) (5%) met our marks. The highest step of one atom's removal didn't predict the measured activation energies of eight whole etches of Si and SiO₂, and missed our mark. Three of those, all by halogens or their atoms, had a stage for which no path to a stable product was found, and the other five were off by 0.8 eV on average (about 80%). These checks, and any counts of repeated searches, are from calculations in our DFT code, another code. The quickest 26 of 28 steps that were searched afresh in both codes had the same sort of outcome, though in one a search found only a part of the path. Their r²SCAN+rVV10 barriers and other energies differed by a mean 0.018 eV (under 2%), and by at most 0.05 eV but for two reaction energies (0.13 and 0.28 eV), whose searches probably found different products. The other 2 weren't compared. RPBE has no dispersion term, so can put a state that dispersion binds, as it does a large adsorbed molecule, far too high. The methods' agreement is therefore also counted without it. A value “on a cluster” is a hybrid's on the slab, corrected to the named method on a cluster that is cut from it, and so isn't independent of that hybrid's."], "members": [{"member": "HCl", "note": "Its own record lists a doubt.", "r²SCAN+rVV10": 1.66, "CCSD(T) on a cluster": 2.18, "HSE06-D3(BJ)": 1.86, "rev-vdW-DF2": 1.66, "RPBE": 2.23, "ωB97M-V on a cluster": 2.1}, {"member": "HF", "note": "Its own record lists a doubt.", "r²SCAN+rVV10": 1.64, "CCSD(T) on a cluster": 2.17, "HSE06-D3(BJ)": 1.95, "rev-vdW-DF2": 1.68, "RPBE": 2.08, "ωB97M-V on a cluster": 2.04}, {"member": "H₂O", "r²SCAN+rVV10": 1.86, "CCSD(T) on a cluster": 2.34, "HSE06-D3(BJ)": 2.13, "rev-vdW-DF2": 1.9, "RPBE": 2.36, "ωB97M-V on a cluster": 2.26}], "agreement": {"margin": 0.03, "all methods but CCSD(T) on a cluster and RPBE and ωB97M-V on a cluster": {"on_each_member's_sign": {"agree": 3, "disagree": 0}, "on_each_pair's_order": {"agree": 2, "disagree": 0, "too_close_to_tell": 1}}, "all methods": {"on_each_member's_sign": {"agree": 3, "disagree": 0}, "on_each_pair's_order": {"agree": 2, "disagree": 1}}, "HSE06-D3(BJ) against r²SCAN+rVV10": {"on_each_member's_sign": {"agree": 3, "disagree": 0}, "on_each_pair's_order": {"agree": 2, "disagree": 0, "too_close_to_tell": 1}, "mean_difference": 0.26, "mean_absolute_difference_as_percent_of_the_mean_size": 15.1, "mean_absolute_difference_in_changes_between_members_as_percent_of_their_mean_size": 50.0}, "rev-vdW-DF2 against r²SCAN+rVV10": {"on_each_member's_sign": {"agree": 3, "disagree": 0}, "on_each_pair's_order": {"agree": 2, "disagree": 0, "too_close_to_tell": 1}, "mean_difference": 0.0267, "mean_absolute_difference_as_percent_of_the_mean_size": 1.6, "mean_absolute_difference_in_changes_between_members_as_percent_of_their_mean_size": 18.2}, "CCSD(T) on a cluster against r²SCAN+rVV10": {"on_each_member's_sign": {"agree": 3, "disagree": 0}, "on_each_pair's_order": {"agree": 2, "disagree": 0, "too_close_to_tell": 1}, "mean_difference": 0.51, "mean_absolute_difference_as_percent_of_the_mean_size": 29.7, "mean_absolute_difference_in_changes_between_members_as_percent_of_their_mean_size": 22.7}, "RPBE against r²SCAN+rVV10": {"on_each_member's_sign": {"agree": 3, "disagree": 0}, "on_each_pair's_order": {"agree": 2, "disagree": 0, "too_close_to_tell": 1}, "mean_difference": 0.503, "mean_absolute_difference_as_percent_of_the_mean_size": 29.3, "mean_absolute_difference_in_changes_between_members_as_percent_of_their_mean_size": 59.1}, "ωB97M-V on a cluster against r²SCAN+rVV10": {"on_each_member's_sign": {"agree": 3, "disagree": 0}, "on_each_pair's_order": {"agree": 2, "disagree": 0, "too_close_to_tell": 1}, "mean_difference": 0.413, "mean_absolute_difference_as_percent_of_the_mean_size": 24.0, "mean_absolute_difference_in_changes_between_members_as_percent_of_their_mean_size": 18.2}}}, {"quantity": "the adsorption energy, in eV", "methods_and_checks": ["Plane-wave PAW DFT on slabs in VASP 6.6.1, with no zero-point terms. A learned potential proposed the structures, r²SCAN+rVV10 converged them, and any other method is a single point on those. Where 17 saddles from the same search were set against experiments, mostly for small molecules on silicon and metals, r²SCAN+rVV10's energy from the gas was off by 0.38 eV on average (70% of their mean size), and too low in 16. Against seven measured activation energies of eliminations from silanes, halodisilanes and germanes in the gas, r²SCAN+rVV10 with zero-point terms was off by 0.18 eV on average (8%), and missed our mark on the changes between like reactions (0.28 eV off, or about 100% of their mean size). On those molecules ωB97M-V (7%) and CCSD(T) (5%) met our marks. The highest step of one atom's removal didn't predict the measured activation energies of eight whole etches of Si and SiO₂, and missed our mark. Three of those, all by halogens or their atoms, had a stage for which no path to a stable product was found, and the other five were off by 0.8 eV on average (about 80%). These checks, and any counts of repeated searches, are from calculations in our DFT code, another code. The quickest 26 of 28 steps that were searched afresh in both codes had the same sort of outcome, though in one a search found only a part of the path. Their r²SCAN+rVV10 barriers and other energies differed by a mean 0.018 eV (under 2%), and by at most 0.05 eV but for two reaction energies (0.13 and 0.28 eV), whose searches probably found different products. The other 2 weren't compared. RPBE has no dispersion term, so can put a state that dispersion binds, as it does a large adsorbed molecule, far too high. The methods' agreement is therefore also counted without it. A value “on a cluster” is a hybrid's on the slab, corrected to the named method on a cluster that is cut from it, and so isn't independent of that hybrid's."], "members": [{"member": "HCl", "note": "Its own record lists a doubt.", "r²SCAN+rVV10": -0.26, "CCSD(T) on a cluster": -0.25, "HSE06-D3(BJ)": -0.28, "rev-vdW-DF2": -0.26, "RPBE": -0.01, "ωB97M-V on a cluster": -0.26}, {"member": "HF", "note": "Its own record lists a doubt.", "r²SCAN+rVV10": -0.36, "CCSD(T) on a cluster": -0.28, "HSE06-D3(BJ)": -0.31, "rev-vdW-DF2": -0.32, "RPBE": -0.12, "ωB97M-V on a cluster": -0.31}, {"member": "H₂O", "r²SCAN+rVV10": -0.37, "CCSD(T) on a cluster": -0.23, "HSE06-D3(BJ)": -0.25, "rev-vdW-DF2": -0.28, "RPBE": 0.11, "ωB97M-V on a cluster": -0.3}], "agreement": {"margin": 0.03, "all methods but CCSD(T) on a cluster and RPBE and ωB97M-V on a cluster": {"on_each_member's_sign": {"agree": 3, "disagree": 0}, "on_each_pair's_order": {"agree": 0, "disagree": 0, "too_close_to_tell": 3}}, "all methods": {"on_each_member's_sign": {"agree": 1, "disagree": 1, "too_close_to_tell": 1}, "on_each_pair's_order": {"agree": 0, "disagree": 1, "too_close_to_tell": 2}}, "HSE06-D3(BJ) against r²SCAN+rVV10": {"on_each_member's_sign": {"agree": 3, "disagree": 0}, "on_each_pair's_order": {"agree": 0, "disagree": 0, "too_close_to_tell": 3}, "mean_difference": 0.05, "mean_absolute_difference_as_percent_of_the_mean_size": 19.2, "mean_absolute_difference_in_changes_between_members_as_percent_of_their_mean_size": 127.3}, "rev-vdW-DF2 against r²SCAN+rVV10": {"on_each_member's_sign": {"agree": 3, "disagree": 0}, "on_each_pair's_order": {"agree": 1, "disagree": 0, "too_close_to_tell": 2}, "mean_difference": 0.0433, "mean_absolute_difference_as_percent_of_the_mean_size": 13.1, "mean_absolute_difference_in_changes_between_members_as_percent_of_their_mean_size": 81.8}, "CCSD(T) on a cluster against r²SCAN+rVV10": {"on_each_member's_sign": {"agree": 3, "disagree": 0}, "on_each_pair's_order": {"agree": 0, "disagree": 0, "too_close_to_tell": 3}, "mean_difference": 0.0767, "mean_absolute_difference_as_percent_of_the_mean_size": 23.2, "mean_absolute_difference_in_changes_between_members_as_percent_of_their_mean_size": 118.2}, "RPBE against r²SCAN+rVV10": {"on_each_member's_sign": {"agree": 1, "disagree": 1, "too_close_to_tell": 1}, "on_each_pair's_order": {"agree": 1, "disagree": 1, "too_close_to_tell": 1}, "mean_difference": 0.323, "mean_absolute_difference_as_percent_of_the_mean_size": 98.0, "mean_absolute_difference_in_changes_between_members_as_percent_of_their_mean_size": 218.2}, "ωB97M-V on a cluster against r²SCAN+rVV10": {"on_each_member's_sign": {"agree": 3, "disagree": 0}, "on_each_pair's_order": {"agree": 2, "disagree": 0, "too_close_to_tell": 1}, "mean_difference": 0.04, "mean_absolute_difference_as_percent_of_the_mean_size": 12.1, "mean_absolute_difference_in_changes_between_members_as_percent_of_their_mean_size": 63.6}}}, {"quantity": "the reaction energy, in eV", "methods_and_checks": ["Plane-wave PAW DFT on slabs in VASP 6.6.1, with no zero-point terms. A learned potential proposed the structures, r²SCAN+rVV10 converged them, and any other method is a single point on those. Where 17 saddles from the same search were set against experiments, mostly for small molecules on silicon and metals, r²SCAN+rVV10's energy from the gas was off by 0.38 eV on average (70% of their mean size), and too low in 16. Against seven measured activation energies of eliminations from silanes, halodisilanes and germanes in the gas, r²SCAN+rVV10 with zero-point terms was off by 0.18 eV on average (8%), and missed our mark on the changes between like reactions (0.28 eV off, or about 100% of their mean size). On those molecules ωB97M-V (7%) and CCSD(T) (5%) met our marks. The highest step of one atom's removal didn't predict the measured activation energies of eight whole etches of Si and SiO₂, and missed our mark. Three of those, all by halogens or their atoms, had a stage for which no path to a stable product was found, and the other five were off by 0.8 eV on average (about 80%). These checks, and any counts of repeated searches, are from calculations in our DFT code, another code. The quickest 26 of 28 steps that were searched afresh in both codes had the same sort of outcome, though in one a search found only a part of the path. Their r²SCAN+rVV10 barriers and other energies differed by a mean 0.018 eV (under 2%), and by at most 0.05 eV but for two reaction energies (0.13 and 0.28 eV), whose searches probably found different products. The other 2 weren't compared. RPBE has no dispersion term, so can put a state that dispersion binds, as it does a large adsorbed molecule, far too high. The methods' agreement is therefore also counted without it. A value “on a cluster” is a hybrid's on the slab, corrected to the named method on a cluster that is cut from it, and so isn't independent of that hybrid's."], "members": [{"member": "HCl", "note": "Its own record lists a doubt.", "r²SCAN+rVV10": 0.21, "CCSD(T) on a cluster": 0.22, "HSE06-D3(BJ)": 0.34, "rev-vdW-DF2": 0.31, "RPBE": 0.0, "ωB97M-V on a cluster": 0.26}, {"member": "HF", "note": "Its own record lists a doubt.", "r²SCAN+rVV10": 0.37, "CCSD(T) on a cluster": 0.34, "HSE06-D3(BJ)": 0.54, "rev-vdW-DF2": 0.49, "RPBE": 0.16, "ωB97M-V on a cluster": 0.4}, {"member": "H₂O", "r²SCAN+rVV10": 0.51, "CCSD(T) on a cluster": 0.47, "HSE06-D3(BJ)": 0.66, "rev-vdW-DF2": 0.62, "RPBE": 0.32, "ωB97M-V on a cluster": 0.54}], "agreement": {"margin": 0.03, "all methods but CCSD(T) on a cluster and RPBE and ωB97M-V on a cluster": {"on_each_member's_sign": {"agree": 3, "disagree": 0}, "on_each_pair's_order": {"agree": 3, "disagree": 0}}, "all methods": {"on_each_member's_sign": {"agree": 2, "disagree": 0, "too_close_to_tell": 1}, "on_each_pair's_order": {"agree": 3, "disagree": 0}}, "HSE06-D3(BJ) against r²SCAN+rVV10": {"on_each_member's_sign": {"agree": 3, "disagree": 0}, "on_each_pair's_order": {"agree": 3, "disagree": 0}, "mean_difference": 0.15, "mean_absolute_difference_as_percent_of_the_mean_size": 41.3, "mean_absolute_difference_in_changes_between_members_as_percent_of_their_mean_size": 13.3}, "rev-vdW-DF2 against r²SCAN+rVV10": {"on_each_member's_sign": {"agree": 3, "disagree": 0}, "on_each_pair's_order": {"agree": 3, "disagree": 0}, "mean_difference": 0.11, "mean_absolute_difference_as_percent_of_the_mean_size": 30.3, "mean_absolute_difference_in_changes_between_members_as_percent_of_their_mean_size": 6.7}, "CCSD(T) on a cluster against r²SCAN+rVV10": {"on_each_member's_sign": {"agree": 3, "disagree": 0}, "on_each_pair's_order": {"agree": 3, "disagree": 0}, "mean_difference": -0.02, "mean_absolute_difference_as_percent_of_the_mean_size": 7.3, "mean_absolute_difference_in_changes_between_members_as_percent_of_their_mean_size": 16.7}, "RPBE against r²SCAN+rVV10": {"on_each_member's_sign": {"agree": 2, "disagree": 0, "too_close_to_tell": 1}, "on_each_pair's_order": {"agree": 3, "disagree": 0}, "mean_difference": -0.203, "mean_absolute_difference_as_percent_of_the_mean_size": 56.0, "mean_absolute_difference_in_changes_between_members_as_percent_of_their_mean_size": 6.7}, "ωB97M-V on a cluster against r²SCAN+rVV10": {"on_each_member's_sign": {"agree": 3, "disagree": 0}, "on_each_pair's_order": {"agree": 3, "disagree": 0}, "mean_difference": 0.0367, "mean_absolute_difference_as_percent_of_the_mean_size": 10.1, "mean_absolute_difference_in_changes_between_members_as_percent_of_their_mean_size": 6.7}}}]}